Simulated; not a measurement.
{"formula": "RbMgMnCl5", "space_group": "C2/c", "property": "orbital make-up of the electronic states", "method": {"name": "r²SCAN+U+rVV10 (U = 1.7 eV on Mn), with Löwdin's projections of the states", "program": "our DFT code", "known_error": "In our tests on eleven compounds of Cr to Ni, VASP's U, which acts on other orbitals than our DFT code's, gave the d states 1 to 9 points more of the valence edge, in one made the lowest empty state another band's, and moved the d states' centre up by up to 0.4 eV and the anion's p down by up to 0.6 in the five where those were compared, while another choice of orbitals often changes a share by 10 to 60% of itself."}, "notes": ["Our DFT code projects the states on free atoms' orbitals, made orthogonal by Löwdin's method, and our own script averages over energy, so counts and shares are approximate.", "A shell's centre is the mean energy of the middle 80% of its filled states, over all its element's atoms, and its marks are the means around their 10% and 90% points. Its count includes its share of the bonds, so a formally empty shell has one too.", "Energies are from the valence-band top, and states are counted down to −12 eV, or −17 for Rb 4p and Cl 3p. A shell may have gaps between its marks, so its centre is a mean and needn't be a level. Weight in a distant band can pull a mark far out, and the centre too.", "The U lowers the filled states of the shell that it acts on and raises the empty ones, so these figures depend on its size.", "The shares of the highest filled and the lowest empty state are means over any states that are degenerate with them. Those within 0.3 eV can differ, since a flatter band nearby can outweigh that state.", "The rest of the states lies in shells that aren't named, such as most elements' outer s, or in no orbital, as between the atoms. At the lowest empty state it is so large that the named shells are a poor description. Most metals' empty p shells aren't projected on, so their neighbours' counts and shares take in part of that weight.", "These states are calculated without spin–orbit coupling, which would split Rb 4p.", "The remaining notes are on the crystal's structure and ground state.", "In our tests on five chlorides and bromides, the gap in r²SCAN with a U was up to 1.5 eV too narrow.", "r²SCAN+U+rVV10 can choose the wrong magnetic order, or give one to a crystal that really has none."], "values": {"filled_shells": {"Rb 4p": {"electrons_per_atom": 6.0, "centre_eV": -8.57, "lower_mark_eV": -8.6, "upper_mark_eV": -8.5}, "Mn 3d": {"electrons_per_atom": 5.2, "centre_eV": -2.29, "lower_mark_eV": -3.6, "upper_mark_eV": -0.2}, "Cl 3p": {"electrons_per_atom": 5.7, "centre_eV": -1.68, "lower_mark_eV": -3.3, "upper_mark_eV": -0.5}}, "shares_within_0.3_eV_of_the_valence_band_top_percent": {"Cl 3p": 71, "Mn 3d": 27, "the rest": 2}, "shares_within_0.3_eV_of_the_conduction_band_bottom_percent": {"Mn 3d": 86, "Cl 3p": 4, "the rest": 11}, "shares_of_the_highest_filled_state_percent": {"Cl 3p": 70, "Mn 3d": 28, "the rest": 2}, "shares_of_the_lowest_empty_state_percent": {"Mn 3d": 47, "Cl 3p": 2, "the rest": 51}}, "structure": {"cell": {"a": 8.563, "b": 11.676, "c": 9.144, "beta": 110.4}, "sites": [["Rb", "4e", 0, 0.3424, 0.25], ["Mg", "4a", 0, 0, 0], ["Mn", "4e", 0, 0.6866, 0.25], ["Cl", "4e", 0, 0.0659, 0.25], ["Cl", "8f", 0.1092, 0.1969, 0.5975], ["Cl", "8f", 0.1949, 0.429, 0.9442]], "relaxed_in": "r²SCAN+U+rVV10 (U = 1.7 eV on Mn)", "starting_structure": "a calculated one from the Alexandria database"}, "ground_state": {"method": "r²SCAN+U+rVV10", "program": "our DFT code", "energy_above_hull_meV_per_atom": 55, "magnetic_order": "antiferromagnetic"}, "notes_on_the_results": {"notes": ["The highest energy at which Rb 4p holds most of the states is −8.51 eV, and the next band begins 4.35 eV above that."]}, "run_times": {"this_property": ["Our DFT code, r²SCAN+U+rVV10 single point with density of states (32 atoms, 3×3×3 k-mesh, 245-point k-mesh for the density of states, spin-polarised): 3.8 min on 16 vCPUs (Intel Xeon)."]}}